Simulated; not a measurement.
{"formula": "LaCuGa", "space_group": "Pnma", "property": "relaxed structure and formation energy", "method": {"name": "r²SCAN", "program": "dft", "known_error": "On alloys and other crystals with few anions or none in our tests, it missed measured formation enthalpies by 0.05 eV per atom and volumes by 1.5% on average. Its competing phases and elements may have used any of our builds. Put on one zero, their energies agreed within 0.13 meV per atom in nine of ten, but about one magnetic run in fifty ended in another state."}, "notes": ["A learned potential took the relaxation's first steps, and DFT finished it. No distortion of lower symmetry was looked for, except any that an order of spins or orbitals brings, so the crystal may be unstable against one.", "The hull is built from a list of measured and predicted phases of these elements, in the same method. Most of those were relaxed by a learned potential and then loosely by DFT, which in a few left the potential's cell as it was.", "In our tests the cohesive energies of 22 transition metals missed by 0.4 eV per atom on average, and a compound carries its elements' errors in proportion.", "The states at the Fermi level are averaged over about 0.1 eV.", "The formation energy is relative to double hcp La, fcc Cu and α-Ga."], "structure": {"cell": {"a": 7.638, "b": 4.62, "c": 7.093}, "sites": [["La", "4c", 0.0239, 0.25, 0.1928], ["Cu", "4c", 0.3288, 0.25, 0.9198], ["Ga", "4c", 0.1826, 0.25, 0.5989]], "relaxed_in": "r²SCAN", "before_relaxation": {"source": "a calculated one from the Alexandria database", "space_group": "Pnma", "cell": {"a": 7.63, "b": 4.632, "c": 7.212}, "sites": [["La", "4c", 0.0227, 0.25, 0.1959], ["Cu", "4c", 0.3245, 0.25, 0.9204], ["Ga", "4c", 0.1836, 0.25, 0.5968]]}}, "values": {"formation_energy_eV_per_atom": -0.498, "energy_above_hull_meV_per_atom": 9, "cohesive_energy_eV_per_atom": 4.05, "band_gap_eV": 0.0, "states_at_fermi_level_per_eV_per_atom": 0.58, "unenhanced_sommerfeld_coefficient_mJ_per_K2_per_mol_of_atoms": 1.38, "density_g_per_cm3": 7.22, "volume_Å3_per_atom": 20.86, "magnetic_order": "none", "dimensions_of_bonding": 3, "is_polar": false, "nearest_neighbours_Å": {"Cu–Ga": 2.54, "La–Cu": 3.03}, "neighbours": {"La": "6 Cu (3 at 3.03, 1 at 3.13 and 2 at 3.64 Å), 6 Ga at 3.12 to 3.33 Å and 4 La (2 at 3.60 and 2 at 3.90 Å)", "Cu": "4 Ga (1 at 2.54, 2 at 2.64 and 1 at 2.70 Å) and 6 La (3 at 3.03, 1 at 3.13 and 2 at 3.64 Å)", "Ga": "4 Cu (1 at 2.54, 2 at 2.64 and 1 at 2.70 Å) and 6 La at 3.12 to 3.33 Å"}, "shortest_distances_of_other_pairs_Å": {"Cu–Cu": 3.67, "Ga–Ga": 3.88}, "lowest_mixture_of_other_formulas": [{"formula": "LaCu2", "space_group": "P6/mmm", "share_of_atoms": 0.5, "formation_energy_eV_per_atom": -0.195, "structure_is_from": "the Materials Project"}, {"formula": "LaGa2", "space_group": "P6/mmm", "share_of_atoms": 0.5, "formation_energy_eV_per_atom": -0.819, "structure_is_from": "the Materials Project"}], "energy_above_that_mixture_meV_per_atom": 9}, "notes_on_the_results": {"notes": ["Another structure of this formula, one built by analogy with a form of DyCuGa, in space group C2/m, lies 20 meV per atom above the crystal.", "No lower state came from starting with parallel or opposed spins."]}, "run_times": {"relaxation_and_ground_state": ["The learned potential PET-MAD, first guess at the structure, which DFT may not use (12 atoms): 12 s on 4 vCPUs (Intel Xeon).", "r²SCAN single point, 7 runs (12 atoms): from 15 s (144 k-points, light settings) to 45 s (144 k-points, spin-polarised, light settings) on 4 vCPUs (AMD EPYC), summing to 3.5 min.", "r²SCAN single point, 4 runs: from 9 s (12 atoms, 144 k-points, spin-polarised, light settings) to 27 s (24 atoms, 72 k-points, spin-polarised, light settings) on 16 vCPUs (AMD EPYC), summing to 64 s.", "r²SCAN relaxation (12 atoms, 160 k-points, 7 steps): 12 s on 16 vCPUs (AMD EPYC).", "r²SCAN single point with band energies (12 atoms, 200 k-points, bands at 176 k-points): 21 s on 16 vCPUs (AMD EPYC).", "Together these used 41 vCPU-minutes."]}}